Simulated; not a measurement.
{"molecule": "Ge(CH2Ph)Cl3", "what": "The cross section and rate for the ionisation of (benzyl)trichlorogermane by electrons, with its polarisability, in the gas", "formula": "C7H7Cl3Ge", "ligands": {"CH2Ph": "benzyl"}, "about": "Each species is calculated as one molecule in vacuum, in its lowest form found. Molecules are chosen to fill series, and some have never been made.", "series": ["The ions of M(CH2Ph)Cl3, in the gas", "The ions of GeCl3X, in the gas"], "method": {"structure": "The lowest form found of the neutral, a singlet, from starts that the learned potential OrbMol-v2 proposed. It was relaxed in ωB97X-D3(BJ), in PySCF.", "cross_section": "The binary-encounter-Bethe (BEB) model of Kim and Rudd (Phys. Rev. A 50, 3954), a formula with no fitted constant, on the binding and kinetic energies of Hartree–Fock orbitals from PySCF 2.15.1. Those are in def2-TZVP. The level with the largest share (99%) of the orbital that ωB97X-D3(BJ)'s ion lacks is moved to ωB97M-V's vertical ionisation energy, as is any that lies above that, and the others keep Hartree–Fock's energies, which are often too deep. The rates depend strongly on those levels, so they're rougher than the peak. It's the total over all the ions that a collision gives, but leaves out excitation followed by autoionisation. Orbitals of like energies are listed together. Atoms beyond Ne have that basis uncontracted, and SBKJC core potentials, after Huo and Kim (Chem. Phys. Lett. 319, 576). Ionisation from those cores is left out.", "on_G₀W₀'s_levels": "The same sum, on ωB97X-D3(BJ)'s orbitals in that basis, with their binding energies from PySCF's G₀W₀ (density-fitted, by analytic continuation), and with no level moved. Each estimates a band of the photoelectron spectrum, without spin–orbit coupling, though beyond about 20 eV a real band often breaks up into satellites. Levels that DFT puts deeper than 40 eV only keep DFT's energies, and are marked so. A level's make-up is Löwdin's, in the free atoms' orbitals.", "dipole_and_polarisability": "ωB97M-V without its VV10 term, in PySCF, with all electrons in x2c-TZVPPall and diffuse functions. The polarisability is the electronic part alone, from the dipole in small static fields."}, "checks_against_measurements": ["On 13 measured peak cross sections of main-group molecules (etchants, CO2 and halides of Si, Ga, Ge and Sn), BEB on Hartree–Fock's levels is off by a mean of 1.54 Å² (20.6%), and it misses the limits that were set beforehand (20% in values, 50% in their differences, and 85% of those with the right sign). Its mean signed error is -9.8%, and its largest is 3.71 Å². Its differences between related molecules are 38% off, and 10 of the 11 that are clearly not zero have the right sign. On those 13, BEB on G₀W₀'s levels is off by 22.7%, and misses the limits too. On 7 more (alcohols, oxides of nitrogen and C2H2), which are too few to judge, the two are off by 12.5% and 20.6%, or 16.1% and 19.5% with a rough value for SiMe4.", "The rates, and the cross sections away from the peak, aren't checked.", "On 240 measured photoelectron bands up to 20 eV, of 50 small closed-shell molecules with no metal (matched in order), G₀W₀ is off by a mean of 0.24 eV (1.6%) and at most 1.0 eV, which passes the limit of 3% that was set beforehand. On 58 measured first bands of closed shells, many with heavy atoms, G₀W₀ is off by a mean of 0.15 eV (1.3%) and at most 0.5 eV, which passes the limit of 3% that was set beforehand. Radicals' aren't checked.", "On 16 measured polarisabilities (of hydrides, halides, three metallocenes and OsO4), ωB97M-V is off by a mean of 0.31 Å³ (3.6%), which passes the limit of 6% that was set beforehand, as do its trends. It had no case like this one, so this counts as unchecked."], "vertical_ionisation_energy_eV": {"ωB97M-V": 9.01, "PBE0-D3(BJ)": 8.91, "r²SCAN-D4": 8.81, "B2GP-PLYP-D3(BJ)": 9.06}, "Hartree–Fock_orbitals_[binding_eV,kinetic_eV,electrons]": [[9.1, 29.1, 2, "moved to the ionisation energy"], [9.5, 28.1, 2], [12.4, 25.9, 4], [12.7, 24.3, 4], [13.2, 23.0, 4], [13.7, 26.7, 2], [13.8, 35.4, 4], [14.8, 23.0, 4], [15.3, 23.3, 2], [15.8, 30.5, 2], [16.2, 31.9, 4], [17.7, 34.0, 4], [19.0, 24.2, 2], [19.5, 20.8, 2], [22.2, 38.2, 2], [22.8, 38.1, 2], [26.0, 38.2, 2], [27.9, 42.1, 2], [28.9, 38.6, 2], [29.6, 14.7, 4], [30.8, 13.7, 2], [31.8, 38.2, 2], [306.2, 435.9, 14]], "BEB_cross_section_Å²": {"10 eV": 0.265, "12 eV": 0.966, "15 eV": 3.28, "20 eV": 9.02, "30 eV": 17.4, "50 eV": 24.5, "70 eV": 26.0, "100 eV": 25.2, "200 eV": 19.7, "500 eV": 11.5, "1000 eV": 6.91}, "its_peak": {"eV": 73, "Å²": 26.0}, "BEB_rate_coefficient_for_Maxwellian_electrons_m³_per_s": {"kT = 2 eV": {"value": 6e-16, "with_the_methods'_highest_and_lowest_ionisation_energies": [6e-16, 6.4e-16]}, "kT = 3 eV": {"value": 4.9e-15, "with_the_methods'_highest_and_lowest_ionisation_energies": [4.8e-15, 5e-15]}, "kT = 5 eV": {"value": 3.3e-14, "with_the_methods'_highest_and_lowest_ionisation_energies": [3.2e-14, 3.3e-14]}, "kT = 10 eV": {"value": 1.7e-13, "with_the_methods'_highest_and_lowest_ionisation_energies": [1.7e-13, 1.8e-13]}}, "on_G₀W₀'s_levels": {"G₀W₀_levels_[binding_eV,kinetic_eV,electrons,make-up]": [[9.1, 31.0, 2, "89% C 2p"], [9.5, 30.2, 2, "97% C 2p"], [11.6, 28.1, 2, "60% Cl 3p, 35% C 2p"], [11.8, 24.8, 6, "97% Cl 3p"], [12.4, 24.2, 4, "90% Cl 3p"], [12.5, 36.3, 4, "62% C 2p, 22% H 1s"], [12.7, 24.5, 2, "64% C 2p, 24% Cl 3p"], [13.8, 24.9, 4, "60% Cl 3p"], [14.0, 26.4, 2, "59% C 2p, 21% Cl 3p"], [14.6, 30.8, 6, "62% C 2p"], [16.0, 34.0, 4, "62% C 2p, 24% H 1s"], [17.3, 26.6, 2, "57% C 2p, 25% H 1s"], [17.8, 19.7, 2, "31% Cl 3p, 23% C 2p"], [19.5, 38.3, 2, "51% C 2p, 27% C 2s"], [20.0, 38.6, 2, "53% C 2p, 29% C 2s"], [22.4, 39.2, 2, "47% C 2s, 27% C 2p"], [23.8, 42.9, 2, "59% C 2s, 27% C 2p"], [24.7, 38.9, 2, "57% C 2s, 23% C 2p"], [24.9, 14.9, 4, "87% Cl 3s"], [26.1, 16.1, 2, "63% Cl 3s"], [26.8, 36.0, 2, "66% C 2s"], [280.1, 435.4, 14, "99% C 1s", "DFT's"]], "BEB_cross_section_Å²": {"10 eV": 0.231, "12 eV": 1.01, "15 eV": 4.42, "20 eV": 11.3, "30 eV": 20.9, "50 eV": 28.4, "70 eV": 29.6, "100 eV": 28.4, "200 eV": 22.0, "500 eV": 12.7, "1000 eV": 7.62}, "its_peak": {"eV": 70, "Å²": 29.6}, "BEB_rate_coefficient_for_Maxwellian_electrons_m³_per_s": {"kT = 2 eV": 7.3e-16, "kT = 3 eV": 6e-15, "kT = 5 eV": 4e-14, "kT = 10 eV": 2.1e-13}, "agreement": "Its first level, at 9.12 eV, is 1% above ωB97M-V's vertical ionisation energy. Its peak is 14% above that on Hartree–Fock's levels, and its rate at kT = 3 eV is 24% above theirs."}, "in_ωB97M-V": {"dipole_moment_D": 2.76, "mean_polarisability_Å³": 22.6}, "atoms_in_ωB97X-D3(BJ)_Å": "Ge 0.000 0.000 0.000; C 1.257 -0.131 -3.388; C 2.344 0.245 -4.178; C 3.631 -0.185 -3.851; C 3.825 -0.994 -2.730; C 2.738 -1.370 -1.941; C 1.442 -0.946 -2.263; C 0.273 -1.320 -1.388; H 0.251 0.214 -3.646; H 2.183 0.880 -5.053; H 4.483 0.109 -4.470; H 4.830 -1.335 -2.466; H 2.896 -2.000 -1.060; H -0.669 -1.377 -1.953; H 0.426 -2.282 -0.878; Cl -1.649 -0.530 1.241; Cl -0.410 1.918 -0.823; Cl 1.711 0.179 1.250", "run_times": ["ωB97X-D3(BJ) relaxations of a neutral species, with its vibrations, and its single points in four functionals and with spin–orbit coupling, and its ions at that structure, its Hartree–Fock orbitals and its dipole in small fields, in PySCF (18 atoms): 945 s on 16 vCPUs (Intel Xeon).", "ωB97X-D3(BJ) single points of a neutral and its cation, with the neutral's Hartree–Fock orbitals and G0W0 levels, in PySCF (18 atoms): 247 s on 16 vCPUs (Intel Xeon)."]}